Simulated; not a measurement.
{"formula": "Cs3Na2I5", "space_group": "Immm", "property": "relaxed structure and formation energy", "method": {"name": "r²SCAN+rVV10", "program": "our DFT code"}, "notes": ["A learned potential took the relaxation's first steps, and DFT finished it. No distortion of lower symmetry was looked for, except any that an order of spins or orbitals brings, so the crystal may be unstable against one.", "The values with spin–orbit coupling rest on a further run, with no atom moved. All the others leave it out. In our tests on six compounds, our DFT code and VASP differed by 0.01 eV per atom on average in the coupling's effect on the formation energy.", "The hull is built from a list of measured and predicted phases of these elements, in the same method. Most of those were relaxed by a learned potential and then loosely by DFT, which in a few left the potential's cell as it was.", "A label such as Cs1 counts that element's sites, in the structure's order.", "The formation energy is relative to bcc Cs, bcc Na and solid I₂.", "Our list of phases has no other structure of this formula, so none was compared.", "The gap of a halide in r²SCAN+rVV10 is typically 25 to 35% too narrow, by our tests.", "With spin–orbit coupling a gap in r²SCAN+rVV10 is usually too narrow, so it needn't be nearer the real one than the gap without."], "structure": {"cell": {"a": 4.668, "b": 6.363, "c": 29.226}, "sites": [["Cs", "2a", 0, 0, 0], ["Cs", "4j", 0.5, 0, 0.3901], ["Na", "4j", 0.5, 0, 0.2139], ["I", "2c", 0.5, 0.5, 0], ["I", "4i", 0, 0, 0.2838], ["I", "4j", 0.5, 0, 0.1085]], "relaxed_in": "r²SCAN+rVV10", "before_relaxation": {"source": "a calculated one, made by putting other elements into a structure from the Materials Project or the Crystallography Open Database and relaxing it with the learned potential PET-OMat", "space_group": "Immm", "cell": {"a": 4.852, "b": 6.527, "c": 29.803}, "sites": [["Cs", "2a", 0, 0, 0], ["Cs", "4j", 0.5, 0, 0.3882], ["Na", "4j", 0.5, 0, 0.2148], ["I", "2c", 0.5, 0.5, 0], ["I", "4i", 0, 0, 0.2821], ["I", "4j", 0.5, 0, 0.1099]]}}, "values": {"formation_energy_eV_per_atom": -1.647, "energy_above_hull_meV_per_atom": 23, "cohesive_energy_eV_per_atom": 2.83, "band_gap_eV": 4.3, "gap_is_direct": true, "least_direct_gap_eV": 4.3, "density_g_per_cm3": 4.13, "volume_Å3_per_atom": 43.4, "magnetic_order": "none", "formation_energy_with_spin_orbit_eV_per_atom": -1.634, "band_gap_with_spin_orbit_eV": 4.02, "least_direct_gap_with_spin_orbit_eV": 4.02, "dimensions_of_bonding": 3, "is_polar": false, "nearest_neighbours_Å": {"Na–I": 3.08, "Cs–I": 3.88}, "neighbours": {"Cs1": "8 I (4 at 3.94 and 4 at 3.95 Å) [CsI₈ cube]", "Cs2": "8 I (2 at 3.88, 4 at 3.95 and 2 at 3.97 Å) [CsI₈ cube]", "Na": "5 I (1 at 3.08, 2 at 3.10 and 2 at 3.18 Å) [distorted NaI₅ trigonal bipyramid]", "I1": "8 Cs (4 at 3.95 and 4 at 3.97 Å)", "I2": "4 Na (2 at 3.10 and 2 at 3.18 Å) and 2 Cs at 3.88 Å", "I3": "1 Na at 3.08 Å and 6 Cs (2 at 3.94 and 4 at 3.95 Å)"}, "lowest_mixture_of_other_formulas": [{"formula": "CsI", "space_group": "Pm-3m", "share_of_atoms": 0.6, "formation_energy_eV_per_atom": -1.802, "structure_is_from": "the Materials Project"}, {"formula": "NaI", "space_group": "Fm-3m", "share_of_atoms": 0.4, "formation_energy_eV_per_atom": -1.472, "structure_is_from": "the Materials Project"}], "energy_above_that_mixture_meV_per_atom": 23}, "notes_on_the_results": {"notes": ["Through its 5 I, Na shares edges with 4 Na, and corners with 4 Na (Na–I–Na 98 to 178°). That count leaves out Cs.", "No moments survive from a start with parallel spins.", "The band gap is direct, at Γ."], "on_the_method": {"known_error": "On compounds with a large volume per atom in our tests, it missed measured formation enthalpies by 0.06 eV per atom and volumes by 1.7% on average. Its competing phases and elements may have used any of our builds. Put on one zero, their energies agreed within 0.13 meV per atom in nine of ten, but about one magnetic run in fifty ended in another state."}}, "run_times": {"relaxation_and_ground_state": ["The learned potential PET-MAD, first guess at the structure, which DFT may not use (10 atoms): 18 s on 4 vCPUs (Intel Xeon).", "Our DFT code, r²SCAN+rVV10 single point, 2 runs (10 atoms): 8 s (15 k-points) and 22 s (25 k-points, spin-polarised) on 4 vCPUs.", "Our DFT code, r²SCAN+rVV10 relaxation (10 atoms, 25 k-points, 5 steps): 18 s on 4 vCPUs (AMD EPYC).", "Our DFT code, r²SCAN+rVV10 relaxation (10 atoms, 96 k-points, 2 steps): 15 s on 16 vCPUs (Intel Xeon).", "Our DFT code, r²SCAN+rVV10 single point with band energies (10 atoms, 25 k-points, bands at 49 k-points): 7 s on 16 vCPUs (Intel Xeon).", "Our DFT code, r²SCAN+rVV10 single point with band energies (10 atoms, 25 k-points, bands at 4 k-points): 7 s on 4 vCPUs (Intel Xeon).", "Our DFT code, r²SCAN+rVV10+SOC single point with band energies, 2 runs (10 atoms, 15 k-points): 13 s (with a search for the band edges over many further k-points) and 16 s (bands at 7 k-points) on 16 vCPUs (Intel Xeon).", "Together these used 18 vCPU-minutes."]}}